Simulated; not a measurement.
{"formula": "CuC2O4·3H2O", "space_group": "Pcca", "property": "magnetic ground state among collinear orders", "method": {"name": "r²SCAN+U+rVV10 (U = 3 eV on Cu)", "program": "dft", "known_error": "It can choose the wrong order, or give one to a crystal that really has none, and on three antiferromagnets of divalent Cu in our tests, r²SCAN with a U made the strongest coupling 1.3 to 1.9 times the measured one. Its competing phases and elements may have used any of our builds. Put on one zero, their energies agreed within 0.13 meV per atom in nine of ten, but about one magnetic run in fifty ended in another state."}, "notes": ["The moments are spins alone, and a site's is that within a sphere whose radius is about 0.4 of its atom's shortest bond.", "A label such as O3 counts that element's sites, in the structure's order.", "This is the lowest state found from 15 collinear starts.", "In our tests on ten oxides and oxychlorides of divalent Cu, the gap in r²SCAN with a U missed measured ones by 0.4 eV on average, and was from 1.0 too narrow to 0.4 too wide."], "caution": "Some of these results are doubtful; see the notes after them.", "values": {"magnetic_order": "ferromagnetic", "kind_of_order_is_decided_in_this_method": false, "net_moment_μB_per_formula_unit": 1.0, "magnetisation_T": 0.076, "site_moments_μB": {"Cu": 0.77, "O3": 0.04}}, "structure": {"cell": {"a": 9.482, "b": 6.522, "c": 9.855}, "sites": [["Cu", "4d", 0.25, 0, 0.1479], ["H", "8f", 0.0208, 0.4294, 0.1753], ["H", "8f", 0.118, 0.2977, 0.7747], ["H", "8f", 0.2622, 0.1989, 0.3699], ["C", "8f", 0.0238, 0.1068, 0.475], ["O", "4c", 0, 0.5257, 0.25], ["O", "8f", 0.0594, 0.2042, 0.0977], ["O", "8f", 0.1449, 0.1684, 0.5119], ["O", "8f", 0.1722, 0.1706, 0.7955]], "relaxed_in": "r²SCAN+U+rVV10 (U = 3 eV on Cu)", "starting_structure": "a measured one from the Crystallography Open Database"}, "ground_state": {"method": "r²SCAN+U+rVV10", "program": "dft", "energy_above_hull_meV_per_atom": 49}, "notes_on_the_results": {"notes": ["The lowest orders that were compared lie within 1 meV per magnetic atom of each other, so in this method the crystal would order only below about 10 K, if at all, unless other pairs of spins couple more strongly.", "Its volume ends 10% smaller and its cell's c ends 6% shorter than in the measured structure from which it began. The calculation leaves out thermal and zero-point expansion.", "The lowest calculated mixture of competing phases rests on the fitted energy of Cu, with which that metal's compounds are usually off by 0.1 eV for each of its atoms, and seldom by over 0.3. Alloys and other metal-rich compounds of Cu are left out in r²SCAN+U+rVV10, and one of them might lower the mixture.", "The magnetic order is undecided, since the lowest states are too close to rank with confidence. One of them has opposed spins and no net moment, and the values are for another.", "The electrons with a U may settle in several states, and this is the lowest that a search found in this cell."]}}